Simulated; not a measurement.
{"formula": "K2SrHgCl6", "space_group": "R3", "property": "effective masses", "method": {"name": "r²SCAN+rVV10 without spin–orbit coupling or phonons, as the bare bands' conductivity masses, averaged over each edge's carriers at 300 K", "program": "The DFT code and BoltzTraP2 26.3.1", "known_error": "We have no test on bands as narrow as its holes', whose masses depend strongly on the functional, and whose real carriers often hop as small polarons, while in our tests the electrons' masses of 12 semiconductors were 8% off HSE06's."}, "notes": ["A carrier's mass is the harmonic mean over directions.", "The distance to the next band is the least at one k-point, among the states within 0.1 eV of the edge.", "Spin–orbit coupling on its heavy atoms can change the masses markedly.", "Coordinates of k are in the reciprocal axes of the conventional cell.", "The remaining notes are on the crystal's structure and ground state.", "The gap of a halide in r²SCAN+rVV10 is typically 25 to 35% too narrow, by our tests."], "values": {"electron_mass_mₑ": 0.84, "electron_masses_by_direction_mₑ": {"in the ab plane": 0.88, "along c": 0.77}, "electron_density_of_states_mass_mₑ": 0.78, "effective_density_of_conduction_states_at_300_K_per_cm3": 1.7e+19, "conduction_bottom_at": "Γ", "distance_to_the_next_conduction_band_eV": 2.69, "hole_mass_mₑ": 3.2, "hole_masses_by_direction_mₑ": {"in the ab plane": 3.5, "along c": 2.8}, "hole_density_of_states_mass_mₑ": 7.5, "effective_density_of_valence_states_at_300_K_per_cm3": 5.2e+20, "valence_top_at": "zone-boundary point k = (0.5, 0, 0.5)", "distance_to_the_next_valence_band_eV": 0.0}, "structure": {"cell": {"a": 7.513, "c": 18.407}, "sites": [["K", "3a", 0, 0, 0], ["K", "3a", 0, 0, 0.4978], ["Sr", "3a", 0, 0, 0.7224], ["Hg", "3a", 0, 0, 0.2218], ["Cl", "9b", 0.0684, 0.3336, 0.2936], ["Cl", "9b", 0.0791, 0.7188, 0.7978]], "relaxed_in": "r²SCAN+rVV10", "starting_structure": "a calculated one from the Alexandria database"}, "ground_state": {"method": "r²SCAN+rVV10", "program": "dft", "energy_above_hull_meV_per_atom": 64, "magnetic_order": "none"}, "run_times": {"this_property": ["r²SCAN+rVV10 single point with band energies (10 atoms, 3×3×3 k-mesh, bands at 40 k-points): 19 s on 4 vCPUs (Intel Xeon).", "r²SCAN+rVV10 single point with band energies, 4 runs (10 atoms, 3×3×3 k-mesh): from 16 s (bands at 291 k-points) to 37 s (bands at 320 k-points) on 16 vCPUs (Intel Xeon), summing to 1.7 min.", "BoltzTraP2, band interpolation and Boltzmann transport (10 atoms, 4 bands, 562 irreducible k-points): 6 s on 4 vCPUs (AMD EPYC).", "Together these used 29 vCPU-minutes."]}}